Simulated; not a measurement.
{"material": "Pm-3m TiIr₃(110) on Pm-3m FeCo(110)", "family": "joints between two conductors", "design": {"substrate": "FeCo", "film": "TiIr3", "fit": 1}, "method": "One abrupt interface between two stoichiometric slabs in vacuum, at 0 K, with the film strained to the substrate. Indices are on the axes of each space group's standard setting. Each crystal was relaxed beforehand in r²SCAN+rVV10 in VASP. The learned potential PET-MAD ranked its faces and endings, and with D3 chose the arrangement, and but for magnetic metals and some other magnets set the film's thinning and inner displacements and each slab's far face, which DFT holds as they are. r²SCAN+rVV10 in our DFT code (PAW, 480 eV, dipole correction) relaxed up to 6 Å on each side of the interface, and the same atoms of each slab alone, for up to three pairs of endings. The values are those of the pair with the highest work of separation less the cost of its two cuts, which is the potential's less what the bare slabs gain in DFT.", "check_against_measurements": {"summary": "The works were compared with published values for 30 pairs. The 6 pairs of solid elements, whose values rest on estimated surface energies, were 0.27 J/m² off (root mean square), but the 24 of a metal on a carbide, nitride or boride, mostly measured as liquid drops and then raised by 28% (the median by which the solid metals' calculated surface energies exceed their liquids' measured surface tensions), were 1.3 J/m² too high on average, and their differences hardly beat predicting none (1.15 against 1.26 J/m²). The work functions of 41 faces, nearly all of elements, were 0.31 eV off, and 0.11 eV too low on average. Works between other compounds, and the distance, are unchecked. About a fifth of the library was added after this comparison: most of its magnets, ordered alloys and semimetals, every crystal of over 24 atoms, and those with Pr, Nd or a noble gas.", "properties": {"work of separation": {"bar": "missed, with an error in a change of 1.18 J/m², against a bar of 0.45 and 1.44 for predicting no change", "least_change_taken_as_resolved": "1.45 J/m²"}, "contact potential": {"bar": "missed, with an error in a change of 0.41 eV, against a bar of 0.30 and 0.82 for predicting no change", "least_change_taken_as_resolved": "0.45 eV"}}}, "warnings": ["Nothing tests how far the two crystals would react in time, or whether this interface could be grown. Other faces, endings or oxygen contents can give very different values."], "substrate": {"formula": "FeCo", "space_group": "Pm-3m", "lattice_lengths_A": [2.828, 2.828, 2.828], "face": "(110)", "cells_in_the_ending": 1, "outer_planes_before_relaxing": "FeCo, FeCo at 2.0 Å", "on_the_relaxed_bare_face": "each element's outermost atom lies at a depth of 0.0 Å for Fe and 0.1 Å for Co", "bare_work_function_eV": 5.02}, "film": {"formula": "TiIr3", "space_group": "Pm-3m", "lattice_lengths_A": [3.841, 3.841, 3.841], "face": "(110)", "cells_in_the_ending": 1, "outer_planes_before_relaxing": "Ir₂, TiIr at 1.4 Å, Ir₂ at 2.7 Å", "on_the_relaxed_bare_face": "each element's outermost atom lies at a depth of 0.0 Å for Ir and 1.2 Å for Ti", "note": "The lattice lengths are the unstrained crystal's, and the bare levels the strained film's.", "bare_work_function_eV": 4.75}, "fit": "1 cell of TiIr₃(110) on 2 of FeCo(110), with [001] along [1-10], in 22.6 Å² and 44 atoms; the film is strained by +4.1% and +4.1% in the plane and −1.8% along its normal", "values": {"work_of_separation_J_per_m2": 5.12, "shortest_distance_across_A": 2.44, "contact_potential_eV": -0.27}, "standard_errors": {}, "definitions": {"work_of_separation_J_per_m2": "The energy to part the interface into two relaxed slabs, with the film still strained.", "shortest_distance_across_A": "The shortest distance between an atom of the substrate and one of the film.", "contact_potential_eV": "The film's work function less the substrate's, on the bare faces that join."}, "search": ["the learned potential PET-MAD, with D3's dispersion, relaxed 32 placings of 2 pairs of endings, and has a work of separation of 6.09 J/m² for this one", "FeCo ends, before relaxing and in one cell of its face, in FeCo, FeCo at 2.0 Å", "TiIr₃ ends, before relaxing and in one cell of its face, in Ir₂, TiIr at 1.4 Å, Ir₂ at 2.7 Å", "the potential has no spin, and was given Cr in place of Fe and Ni in place of Co", "in the search, ferromagnetic FeCo kept its bulk's structure throughout"], "other_endings": ["in the same DFT with TiIr₃ ending in TiIr, Ir₂ at 1.4 Å, TiIr at 2.7 Å, which ranks 1.17 J/m² behind: contact potential −0.69 eV and work of separation 3.97 J/m², with a bare work function of 4.33 eV for TiIr₃ and Ir–Fe nearest across (its joined cell's furthest atom, of Ti, moved 0.29 Å)"], "bonding": "shortest distance across 2.44 Å (Ir–Fe, the film's atom first); contacts within 1.17 times their covalent radii and 0.7 Å of both atoms' shortest: Ir–Fe 17.7 per nm² at 2.44–2.46 Å, Ir–Co 17.7 per nm² at 2.77 Å", "structure": {"cell_A": [[0.0, 3.999, 0.0], [-5.656, 0.0, 0.0], [0.0, 0.0, 38.4]], "symbols": "Fe Co Fe Co Fe Co Fe Co Fe Co Fe Co Fe Co Fe Co Fe Co Fe Co Fe Co Fe Co Ti Ir Ir Ir Ti Ir Ir Ir Ti Ir Ir Ir Ti Ir Ir Ir Ti Ir Ir Ir", "substrate_atoms": 24, "positions_from_the_learned_potential_A": [[-2.83, 2.0, 7.38], [-1.41, 0.0, 7.38], [-2.83, 0.0, 9.38], [-1.41, 2.0, 9.38], [-2.83, 2.0, 11.38], [-1.41, 0.0, 11.38], [-2.83, 0.0, 13.38], [-1.41, 2.0, 13.38], [-2.83, 2.0, 15.38], [-1.41, 0.0, 15.38], [-2.83, 0.0, 17.38], [-1.41, 2.0, 17.38], [0.0, 2.0, 7.38], [-4.24, 0.0, 7.38], [0.0, 0.0, 9.38], [-4.24, 2.0, 9.38], [0.0, 2.0, 11.38], [-4.24, 0.0, 11.38], [0.0, 0.0, 13.38], [-4.24, 2.0, 13.38], [0.0, 2.0, 15.38], [-4.24, 0.0, 15.38], [0.0, 0.0, 17.38], [-4.24, 2.0, 17.38], [-2.84, 2.03, 30.99], [-0.0, 2.02, 31.02], [-1.43, 0.02, 29.98], [-4.23, 0.02, 29.98], [-0.01, 2.02, 28.52], [-2.83, 2.02, 28.53], [-4.25, 0.02, 27.25], [-1.42, 0.02, 27.25], [-2.84, 2.02, 25.89], [-0.01, 2.02, 25.89], [-1.42, 0.02, 24.56], [-4.25, 0.02, 24.56], [-0.01, 2.02, 23.18], [-2.84, 2.02, 23.22], [-4.23, 0.02, 21.91], [-1.44, 0.02, 21.91], [-2.84, 2.03, 20.56], [-0.0, 2.02, 20.56], [-1.39, 0.02, 19.27], [-4.27, 0.03, 19.28]], "relaxed_positions_A": [[-2.83, 2.0, 7.38], [-1.41, 0.0, 7.38], [-2.83, 0.0, 9.38], [-1.41, 2.0, 9.38], [-2.83, 2.0, 11.38], [-1.41, 0.0, 11.38], [-2.83, 0.0, 13.37], [-1.41, 2.0, 13.38], [-2.83, 2.0, 15.42], [-1.42, 0.0, 15.34], [-2.83, 0.0, 17.34], [-1.42, 2.0, 17.38], [0.0, 2.0, 7.38], [-4.24, 0.0, 7.38], [0.0, 0.0, 9.38], [-4.24, 2.0, 9.38], [0.0, 2.0, 11.38], [-4.24, 0.0, 11.38], [0.0, 0.0, 13.37], [-4.24, 2.0, 13.38], [-0.0, 2.0, 15.41], [-4.24, 0.0, 15.34], [0.0, 0.0, 17.26], [-4.24, 2.0, 17.38], [-2.83, 2.01, 30.96], [0.0, 2.0, 30.99], [-1.42, 0.0, 29.95], [-4.22, 0.0, 29.95], [-0.0, 2.01, 28.49], [-2.82, 2.01, 28.5], [-4.24, 0.0, 27.22], [-1.41, 0.0, 27.22], [-2.83, 2.0, 25.86], [-0.0, 2.01, 25.86], [-1.41, 0.01, 24.53], [-4.24, 0.0, 24.53], [0.0, 2.0, 23.17], [-2.83, 2.0, 23.2], [-4.21, 0.0, 21.88], [-1.44, 0.0, 21.88], [-2.83, 2.01, 20.47], [0.0, 2.0, 20.52], [-1.38, 0.0, 19.3], [-4.28, 0.0, 19.3]], "largest_force_eV_per_A": 0.027}, "run_times": ["structure search with the learned potential PET-MAD and D3 (44 atoms): 81 s on 16 vCPUs (AMD EPYC).", "r²SCAN+rVV10 relaxation of a slab in our DFT code, 5 runs (20 to 44 atoms): 43 to 680 s each on 16 vCPUs (AMD EPYC, Intel Xeon).", "r²SCAN+rVV10 single point of a slab in our DFT code, 5 runs (20 to 44 atoms): 19 to 432 s each on 16 vCPUs (AMD EPYC, Intel Xeon)."]}